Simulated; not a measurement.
{"formula": "Ag3InAl2Se6", "space_group": "I-4", "property": "point defect", "of": {"defect": "Se vacancy", "site": ["Se", "8g", 0.2269, 0.2609, 0.12]}, "method": {"name": "r²SCAN+rVV10 supercell at one k-point, searched from several starting structures in PBEsol, corrected for its size, and set against HSE06's band edges", "program": "VASP 6.6.1, with our DFT code for the band edges and the permittivity, and pydefect 0.10.1 for the correction", "known_error": "Seven anion vacancies' levels were 0.6 eV from measured ones on average; formation energies were 0.5 eV off for Schottky and Frenkel pairs, nearly all in halides, and a like calculation of neutral oxygen vacancies was 0.8 eV off."}, "notes": ["Charges from +2 to −2 were calculated, in a supercell of 96 atoms whose images lie 12.0 Å apart. There, at one mean-value k-point, away from Γ, VASP relaxed 15 defect structures with PBEsol, and then, with r²SCAN+rVV10, the best at each charge that the defect held. A relaxation stops, often at its first step in the second functional, once it is predicted to gain under 4 meV more in the first or 8 meV in the second, and that gain is counted. One that runs out of steps may have up to 50 meV left. The size correction (after Kumagai and Oba) uses a static permittivity taken as 9.1 to 9.2 by axis. In our DFT code's perturbation theory with r²SCAN a polar vibration is too near zero in frequency to fix the permittivity, and that vibration is taken as real and very soft. Of three sites it is on the one that is lowest at a charge of +2, by 0.10 and 0.21 eV in PBEsol. Its other charges were started only there, and on another site its levels may differ.", "The remaining notes are on the crystal's structure and ground state.", "r²SCAN+rVV10 puts Cu's and Ag's filled d levels too high, so such a compound's gap is typically 0.6 to 1.1 eV too narrow, and can close."], "caution": "Some of these results are doubtful; see the notes after them.", "values": {"host_band_gap_eV": 1.81, "stable_charges": [2, 0, -1], "transition_levels": [{"charges": "+2/0", "above_valence_band_eV": 0.35, "below_conduction_band_eV": 1.45}, {"charges": "0/-1", "above_valence_band_eV": 1.66, "below_conduction_band_eV": 0.15}], "formation_energy_with_fermi_level_at_valence_band_top_eV": {"+2": 1.07, "0": 1.78, "-1": 3.44, "-2": 5.65}, "formation_energy_with_fermi_level_in_mid_gap_eV": 1.78, "growth_for_these_energies": {"favours_the_defect": "most", "chemical_potentials_from_elements_at_0_K_eV": {"Se": -0.59}, "in_equilibrium_with": ["elemental Ag", "solid AgInSe₂ from the Materials Project", "solid AgIn₃Se₅ (structure by analogy)"]}, "opposite_growth": {"chemical_potentials_from_elements_at_0_K_eV": {"Se": 0.0}, "in_equilibrium_with": ["elemental Se"], "adds_to_formation_energy_eV": 0.59}, "unpaired_electrons": {"+2": 0, "0": 0, "-1": 1}, "capture_of_a_carrier": {"charge_before": -1, "captures": "hole", "zero_phonon_line_eV": 1.66, "relaxation_energy_eV": 0.25, "mean_phonon_energy_meV": 22, "huang_rhys_factor": null, "classical_barrier_to_nonradiative_capture_eV": 1.94, "emission_peak_if_radiative_eV": 1.4, "emission_width_at_300_K_eV": 0.28}}, "structure": {"cell": {"a": 6.024, "c": 33.53}, "sites": [["Ag", "2a", 0, 0, 0], ["Ag", "2c", 0, 0.5, 0.25], ["Ag", "4e", 0, 0, 0.3365], ["Ag", "4f", 0, 0.5, 0.5792], ["In", "4e", 0, 0, 0.166], ["Al", "2b", 0, 0, 0.5], ["Al", "2d", 0, 0.5, 0.75], ["Al", "4f", 0, 0.5, 0.0804], ["Se", "8g", 0.2134, 0.2517, 0.4601], ["Se", "8g", 0.2269, 0.2609, 0.12], ["Se", "8g", 0.2319, 0.2677, 0.7902]], "relaxed_in": "r²SCAN+rVV10", "starting_structure": "a guess, made by putting other elements into another crystal's structure, and relaxing or resizing it with learned potentials"}, "ground_state": {"method": "r²SCAN+rVV10", "program": "our DFT code", "energy_above_hull_meV_per_atom": 1, "magnetic_order": "none"}, "notes_on_the_results": {"notes": ["Aligned by the mean electrostatic potential, HSE06's valence-band top lies 0.39 eV below r²SCAN+rVV10's, and its conduction-band bottom 0.20 eV above r²SCAN+rVV10's, whose gap is 1.22 eV with the supercell's settings. Unless it is said below, a deep level stays put while those edges move, so its depth changes by that edge's shift.", "The level (+2/0) takes more than one electron at once (negative U), and there the charge +1 lies 0.83 eV higher with its electron self-trapped (and its self-interaction taken out).", "At a charge of +2, one Al atom nearby moves 1.1 Å away from the site, and then has 3 Se at 2.34 Å and 1 Ag at 2.78 Å. At a charge of 0, one Ag atom nearby moves 1.1 Å towards the site, and then has 1 Ag at 2.73 Å, 3 Se at 2.82 to 3.02 Å, 1 Al at 2.91 Å and 1 In at 2.93 Å, while one other Ag atom moves 1.1 Å towards the site. At a charge of −1, with one unpaired electron and 55% of the atoms' spin on one In, one Al, one Ag and one Se, one Ag atom nearby moves 1.4 Å towards the site, and then has 1 Al at 2.65 Å, 2 Ag at 2.73 to 3.32 Å, 2 Se at 2.81 to 2.88 Å and 1 In at 3.01 Å, while one other Ag atom moves 1.1 Å towards the site.", "At a charge of −2 it or the atoms near it can rearrange, but the best such structure that was found misses being stable by 0.41 eV where it comes nearest: one Ag atom nearby moves 1.4 Å towards the site, and then has 1 Al at 2.52 Å, 1 Ag at 2.83 Å, 1 In at 2.90 Å and 1 Se at 3.02 Å.", "These energies put the crystal 1 meV per atom above its competing phases of other formulas, which is within the functional's error, so it is taken as level with them, which narrows the chemical potentials' range or fixes them.", "At a charge of −1 the defect can capture a hole from the valence-band top, which frees 1.66 eV. The atoms then move, by 7.5 amu^½ Å in mass-weighted distance, and give 0.25 eV to phonons, so the emission peaks at 1.40 eV. Of that relaxation, 0.05 eV is the correction for the cell's size, mostly for the ions' polarisation beyond it. The motion and its forces are only those within the cell. By the forces that set off that motion, the phonons' mean energy is 22 meV, and so the Huang–Rhys factor is 12. That makes the band 0.18 eV wide at half its height in the cold, and 0.28 eV at 300 K. The two states' parabolas cross 1.9 eV up, which is the classical barrier to capture without light. Any error in HSE06's gap passes into these energies. Stiff modes rule the phonons' mean energy, and far softer ones the atoms' motion, so that Huang–Rhys factor can't be trusted. In our tests in GaN, this method's emission peaks were 0.15 to 0.9 eV too low.", "With the Fermi level at the valence-band top, the formation energy is 2.25 eV at a charge of +1. By these runs that charge is never stable.", "The level (+2/0) lies inside r²SCAN's own valence band, and would leave the gap if it moved with that edge to HSE06's. The level (0/−1) lies inside r²SCAN's own conduction band, and would leave the gap if it moved with that edge to HSE06's. Only the nearest neighbours are listed, so longer bonds may be left out."]}, "run_times": {"this_property": ["Our DFT code, r²SCAN single point (24 atoms, 25 k-points): 26 s on 4 vCPUs (AMD EPYC).", "Our DFT code, r²SCAN single point (24 atoms, 72 k-points): 22 s on 16 vCPUs (AMD EPYC).", "Our DFT code, r²SCAN single point with band energies, 3 runs (24 atoms): from 25 s (49 k-points, bands at 4 k-points) to 31 s (25 k-points, bands at 32 k-points) on 16 vCPUs (AMD EPYC), summing to 82 s.", "Our DFT code, HSE06 single point with band energies (24 atoms, 25 k-points, bands at 1 k-point): 3.0 min on 32 vCPUs (AMD EPYC).", "Our DFT code, r²SCAN DFPT Γ-point phonons, permittivity and Born charges with their ground state (24 atoms, 49 k-points, 200-point k-mesh for the density and further k-points of its own for the field's response): 16 min on 16 vCPUs (AMD EPYC).", "pydefect, finite-size charge corrections, 22 runs: 2 to 5 s each on 4 vCPUs, summing to 66 s.", "Its runs, timed or not, include those on the perfect crystal, and any on an element, but not those behind its hull of competing phases."]}}